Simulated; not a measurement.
{"material": "amorphous SiO₂/largely crystalline HfO₂ with an oxide layer of 75% B and 25% Sn", "family": "dipole layers between amorphous silica and largely crystalline hafnia", "design": {"dopant": "Sn", "codopant": "B", "share": 75}, "added_cations_1e14_per_cm2": {"B": 5.44, "Sn": 1.81}, "method": "Learned potentials made this structure. NEP89 quenched the two films, and PET-MAD relaxed them, and then, with every mass set to 25 u, melted the middle of the stack at 5000 K, held it at 3200 K for 4.5 ps, cooled it to 1400 K in 9 ps and then to 100 K, and relaxed it. r²SCAN at 500 eV (PAW, Γ point, dipole correction) then relaxed it for up to 12 steps, towards 0.12 eV/Å. Atoms tagged 0 stayed where the potentials put them, and those tagged 2 moved as one body. The undoped stacks' and crystalline oxides' values were calculated beforehand in the DFT code, with the same PAW files. A threshold shift is the vacuum step of a blank, which is the same stack with a layer of HfO₂, less this stack's.", "check_against_measurements": "This method missed its check: for six elements, differences between mean shifts were 0.32 V off, where 0.25 was allowed and predicting no change gives 0.44. That supports a large change's direction, and not its size. The other quantities are unchecked. No measured shift was compared for B. No measured shift was compared for Sn.", "limits": "There is no silicon channel, gate metal or fixed charge, and the layer was put at the interface by hand. The potentials have no explicit long-range electrostatics. PET-MAD's energies favour large dipoles more than r²SCAN's do, so it probably exaggerates differences between layers. The slab's free faces can set its gap. The melt's height is fixed by an assumed volume for each oxide, which the added thickness mostly repeats.", "note": "This is one small glass. Its step scatters from glass to glass by 0.6 to 1.2 V, depending on the layer, so only the mean of many is a prediction. A state's shares are as the DFT code divides it among the atoms, and another division would give other shares.", "zero_of_the_shifts": "The blank only adds HfO₂ to HfO₂, which should shift nothing, yet its vacuum step lies 0.26 ± 0.05 V from that of the stack with no layer, for an unknown cause. So the zero of these shifts is unsure by about that much, and those from the blank were mostly more negative than the measured ones. This layer's mean shift is negative from the blank and positive from the stack with no layer, so the calculation doesn't show which way it moves a threshold.", "threshold_shift_of_all_cells_V": {"mean": -0.013, "standard_error": 0.08, "cells": 111, "mean_from_the_stack_with_no_layer": 0.24}, "r2SCAN": {"vacuum_step_hafnia_less_silica_eV": -1.023, "slab_gap_eV": 2.602, "highest_filled_state_shares": {"O": 0.56, "Si": 0.03, "Hf": 0.0, "B": 0.0, "Sn": 0.41}, "lowest_empty_state_shares": {"O": 0.55, "Si": 0.04, "Hf": 0.02, "B": 0.01, "Sn": 0.37}, "threshold_shift_V": 0.007, "largest_force_left_eV_per_angstrom": 0.082, "dopants": {"B": {"effective_coordination_number": 3.07, "oxygen_bond_angstrom": 1.387, "share_of_its_oxygens_on_Si": 0.35, "share_of_its_oxygens_on_Hf": 0.53}, "Sn": {"effective_coordination_number": 3.23, "oxygen_bond_angstrom": 2.006, "share_of_its_oxygens_on_Si": 0.71, "share_of_its_oxygens_on_Hf": 0.29}}, "Si_O_Si_bridges": 39, "oxygens_on_one_Si": 18, "O_O_bonds": 1}, "structure_from_the_learned_potentials": {"cell_angstrom": [10.5, 10.5, 29.0], "elements": "O Si O O O Si Si Si Si O O Si O O O O Si O O O O O O Si O Si O O O O O Si O O O O Si O O Si O O Si O Si Si O O O Si Si Si Si O Si Si O Si O O O Si Si O O O O O O O O O O Hf O O O Hf Hf Hf O O O Hf O O O O Hf Hf Hf Hf O Hf Hf O O O O O Hf Hf O O O Hf Hf Hf O O O O O O O Hf O O O O O O O Hf O O Hf Hf Hf O O Hf O O O O Hf O O O O O O Hf O O O B O O B B O O O B O O B O B O O Sn Sn", "tags": "100111011111110000011000110101110111101010111000010100011101000001110001222211122121211111112122112221212221222211121112211212122111221122112212111111111111111111111", "positions_angstrom": [[6.981, 5.784, 17.513], [4.524, 10.298, 5.903], [1.972, 4.996, 6.449], [3.444, 0.041, 9.979], [1.171, 4.611, 10.212], [3.161, 1.324, 10.966], [3.104, 3.962, 7.02], [0.388, 5.534, 11.292], [6.156, 8.127, 10.792], [1.113, 8.939, 9.872], [8.113, 5.544, 9.329], [1.525, 0.785, 15.496], [1.177, 9.031, 12.738], [6.469, 3.765, 10.946], [4.598, 0.019, 7.541], [3.506, 0.895, 5.24], [0.924, 6.164, 6.915], [7.426, 4.479, 6.296], [9.435, 8.549, 8.613], [10.262, 6.9, 10.723], [7.502, 9.018, 11.172], [1.912, 10.171, 6.845], [0.801, 6.593, 8.484], [9.848, 1.529, 6.248], [1.575, 5.907, 12.404], [9.78, 4.091, 13.518], [3.828, 8.836, 5.679], [7.153, 1.187, 11.701], [4.62, 3.964, 6.352], [0.63, 3.196, 13.581], [3.633, 4.946, 11.079], [0.136, 7.781, 9.388], [3.237, 8.404, 8.198], [4.599, 1.776, 11.634], [9.703, 4.745, 12.037], [3.947, 6.105, 13.642], [0.664, 0.044, 12.692], [7.57, 10.186, 7.497], [6.126, 3.06, 13.374], [2.565, 8.672, 6.723], [9.613, 0.12, 12.121], [9.697, 3.078, 6.654], [6.092, 2.419, 11.849], [5.219, 8.198, 12.124], [6.42, 5.165, 16.138], [2.15, 1.126, 6.123], [9.974, 0.565, 7.561], [9.91, 5.659, 6.531], [6.497, 2.114, 6.884], [2.713, 4.18, 9.939], [7.138, 0.727, 6.313], [8.228, 0.018, 11.262], [8.919, 4.444, 7.002], [8.658, 4.427, 8.621], [4.135, 9.626, 8.826], [6.634, 4.98, 9.845], [5.395, 8.892, 9.573], [3.068, 5.232, 12.579], [6.092, 4.233, 8.499], [0.582, 0.609, 14.202], [2.488, 2.455, 7.019], [8.942, 10.105, 8.379], [6.124, 3.7, 6.955], [1.508, 7.546, 6.241], [8.492, 1.073, 5.468], [6.235, 6.491, 10.434], [8.667, 0.368, 9.756], [7.117, 8.237, 14.387], [3.309, 4.565, 8.485], [6.03, 0.002, 5.367], [0.724, 1.404, 5.39], [2.749, 2.581, 10.054], [3.518, 2.624, 21.942], [5.268, 3.741, 22.223], [0.021, 5.151, 21.741], [5.261, 5.112, 23.692], [2.882, 4.028, 17.778], [7.114, 10.265, 19.581], [7.039, 5.383, 19.685], [7.021, 1.158, 23.333], [7.019, 10.402, 21.751], [7.21, 1.692, 19.474], [1.767, 10.362, 23.705], [4.0, 0.159, 16.358], [7.015, 7.875, 21.934], [5.297, 9.561, 20.136], [1.749, 9.353, 20.123], [8.838, 8.485, 16.761], [3.449, 5.241, 16.263], [3.467, 10.07, 19.543], [10.363, 5.466, 19.575], [1.561, 2.552, 18.248], [3.506, 5.152, 21.741], [8.685, 2.35, 18.426], [8.772, 3.74, 22.226], [8.765, 5.115, 23.693], [10.493, 1.572, 19.214], [5.86, 6.987, 19.647], [8.773, 10.362, 23.703], [5.268, 10.363, 23.706], [5.266, 8.993, 22.233], [3.301, 5.087, 19.584], [3.515, 10.4, 21.749], [7.348, 3.014, 17.016], [0.02, 2.625, 21.944], [3.512, 6.403, 23.327], [1.769, 3.742, 22.23], [10.431, 10.081, 19.49], [0.02, 10.403, 21.745], [0.014, 7.877, 21.937], [5.272, 2.305, 23.752], [1.761, 7.555, 23.756], [8.72, 6.445, 19.914], [3.999, 6.198, 17.963], [3.021, 1.092, 18.39], [3.52, 1.156, 23.333], [5.39, 1.565, 16.878], [1.973, 6.469, 16.113], [10.491, 4.053, 17.876], [1.771, 2.305, 23.76], [5.266, 7.553, 23.755], [0.269, 8.809, 18.078], [8.715, 3.866, 19.876], [7.013, 6.406, 23.322], [3.001, 1.5, 15.215], [7.011, 5.151, 21.737], [5.494, 7.594, 17.889], [8.766, 8.993, 22.229], [0.02, 1.154, 23.333], [7.098, 4.818, 14.719], [10.039, 6.617, 17.602], [0.37, 5.365, 16.293], [7.022, 2.626, 21.939], [8.762, 7.555, 23.754], [1.822, 3.655, 20.065], [9.827, 5.216, 14.669], [1.764, 8.993, 22.23], [3.514, 7.876, 21.942], [5.343, 6.457, 15.788], [1.872, 4.051, 15.411], [1.765, 5.113, 23.703], [8.77, 2.306, 23.76], [8.752, 9.286, 20.167], [0.014, 6.407, 23.326], [1.677, 6.255, 19.661], [0.757, 1.682, 16.613], [5.318, 3.937, 16.368], [1.818, 3.595, 14.129], [7.444, 10.164, 15.81], [4.099, 9.114, 17.851], [7.212, 3.661, 13.932], [9.877, 8.008, 17.476], [5.22, 9.35, 15.147], [2.903, 3.785, 13.301], [5.249, 4.267, 20.032], [6.017, 2.724, 16.795], [8.647, 0.187, 17.937], [8.451, 3.18, 13.661], [8.044, 9.644, 17.032], [6.848, 9.136, 17.869], [6.684, 9.313, 15.114], [2.154, 9.918, 16.114], [1.893, 0.895, 11.894], [2.4, 8.311, 11.329], [5.314, 7.529, 13.949]]}, "structure_after_r2SCAN": {"cell_angstrom": [10.5, 10.5, 29.0], "elements": "O Si O O O Si Si Si Si O O Si O O O O Si O O O O O O Si O Si O O O O O Si O O O O Si O O Si O O Si O Si Si O O O Si Si Si Si O Si Si O Si O O O Si Si O O O O O O O O O O Hf O O O Hf Hf Hf O O O Hf O O O O Hf Hf Hf Hf O Hf Hf O O O O O Hf Hf O O O Hf Hf Hf O O O O O O O Hf O O O O O O O Hf O O Hf Hf Hf O O Hf O O O O Hf O O O O O O Hf O O O B O O B B O O O B O O B O B O O Sn Sn", "tags": "100111011111110000011000110101110111101010111000010100011101000001110001222211122121211111112122112221212221222211121112211212122111221122112212111111111111111111111", "positions_angstrom": [[6.752, 5.31, 17.647], [4.524, 10.298, 5.903], [1.972, 4.996, 6.449], [3.388, 0.029, 9.936], [1.086, 4.59, 10.164], [3.07, 1.296, 10.916], [3.104, 3.962, 7.02], [0.292, 5.495, 11.262], [6.118, 8.084, 10.844], [1.117, 8.905, 9.881], [8.099, 5.516, 9.357], [1.474, 0.433, 15.546], [1.087, 8.96, 12.7], [6.416, 3.73, 10.95], [4.598, 0.019, 7.541], [3.506, 0.895, 5.24], [0.924, 6.164, 6.915], [7.426, 4.479, 6.296], [9.435, 8.549, 8.613], [10.215, 6.883, 10.705], [7.472, 8.981, 11.182], [1.912, 10.171, 6.845], [0.801, 6.593, 8.484], [9.848, 1.529, 6.248], [1.469, 5.806, 12.395], [9.656, 3.962, 13.418], [3.828, 8.836, 5.679], [7.062, 1.128, 11.649], [4.62, 3.964, 6.352], [0.499, 3.062, 13.357], [3.536, 4.831, 11.086], [0.124, 7.77, 9.389], [3.237, 8.404, 8.198], [4.506, 1.764, 11.566], [9.577, 4.748, 12.005], [3.816, 5.966, 13.594], [0.605, -0.018, 12.673], [7.57, 10.186, 7.497], [5.999, 2.925, 13.36], [2.565, 8.672, 6.723], [9.543, 0.104, 12.144], [9.697, 3.078, 6.654], [6.008, 2.361, 11.804], [5.255, 8.089, 12.222], [6.223, 4.76, 16.231], [2.15, 1.126, 6.123], [9.974, 0.565, 7.561], [9.91, 5.659, 6.531], [6.497, 2.114, 6.884], [2.628, 4.14, 9.902], [7.138, 0.727, 6.313], [8.177, -0.015, 11.257], [8.919, 4.444, 7.002], [8.658, 4.427, 8.621], [4.135, 9.626, 8.826], [6.609, 4.955, 9.859], [5.349, 8.882, 9.64], [2.932, 5.089, 12.572], [6.092, 4.233, 8.499], [0.599, 0.517, 14.196], [2.488, 2.455, 7.019], [8.942, 10.105, 8.379], [6.124, 3.7, 6.955], [1.508, 7.546, 6.241], [8.492, 1.073, 5.468], [6.201, 6.459, 10.434], [8.655, 0.343, 9.764], [7.016, 7.783, 14.55], [3.309, 4.565, 8.485], [6.03, 0.002, 5.367], [0.724, 1.404, 5.39], [2.621, 2.538, 10.001], [3.293, 2.046, 22.069], [5.044, 3.163, 22.35], [-0.203, 4.573, 21.868], [5.037, 4.534, 23.819], [2.674, 3.454, 17.86], [6.898, 9.693, 19.721], [6.818, 4.835, 19.817], [6.796, 0.58, 23.459], [6.794, 9.823, 21.878], [7.034, 1.109, 19.606], [1.542, 9.783, 23.831], [3.863, -0.312, 16.528], [6.791, 7.297, 22.06], [5.076, 8.974, 20.248], [1.527, 8.789, 20.248], [8.607, 7.904, 16.936], [3.262, 4.669, 16.393], [3.244, 9.484, 19.666], [10.152, 4.876, 19.697], [1.382, 1.969, 18.394], [3.282, 4.574, 21.868], [8.514, 1.788, 18.578], [8.547, 3.161, 22.353], [8.54, 4.536, 23.82], [10.33, 0.984, 19.339], [5.64, 6.432, 19.79], [8.549, 9.784, 23.83], [5.044, 9.784, 23.833], [5.041, 8.414, 22.36], [3.097, 4.508, 19.702], [3.29, 9.822, 21.876], [7.229, 2.501, 17.173], [-0.204, 2.046, 22.07], [3.287, 5.825, 23.454], [1.544, 3.164, 22.356], [10.199, 9.488, 19.601], [-0.205, 9.824, 21.872], [-0.21, 7.298, 22.063], [5.047, 1.726, 23.879], [1.536, 6.977, 23.883], [8.51, 5.865, 20.031], [3.824, 5.613, 18.085], [2.869, 0.526, 18.515], [3.295, 0.577, 23.459], [5.268, 1.087, 17.025], [1.777, 5.883, 16.298], [10.294, 3.466, 18.0], [1.546, 1.726, 23.887], [5.042, 6.974, 23.881], [0.078, 8.2, 18.206], [8.515, 3.292, 20.018], [6.789, 5.827, 23.449], [2.974, 1.132, 15.442], [6.786, 4.572, 21.864], [5.274, 7.056, 18.034], [8.542, 8.414, 22.356], [-0.204, 0.575, 23.46], [7.041, 4.455, 14.889], [9.818, 6.023, 17.709], [0.173, 4.792, 16.4], [6.798, 2.047, 22.066], [8.537, 6.976, 23.88], [1.631, 3.074, 20.19], [9.733, 4.915, 14.707], [1.54, 8.414, 22.357], [3.289, 7.297, 22.069], [5.12, 5.988, 15.863], [1.653, 3.545, 15.391], [1.54, 4.534, 23.83], [8.545, 1.727, 23.886], [8.526, 8.69, 20.292], [-0.21, 5.828, 23.453], [1.47, 5.658, 19.772], [0.631, 1.183, 16.719], [5.213, 3.451, 16.445], [1.64, 3.356, 14.048], [7.369, 9.708, 15.968], [3.857, 8.558, 17.96], [7.112, 3.452, 13.932], [9.664, 7.415, 17.61], [5.133, 8.965, 15.247], [2.78, 3.656, 13.322], [5.032, 3.699, 20.155], [5.904, 2.242, 16.915], [8.506, -0.402, 18.111], [8.331, 3.042, 13.499], [7.876, 9.104, 17.19], [6.612, 8.634, 17.963], [6.603, 8.88, 15.26], [2.035, 9.485, 16.04], [1.832, 0.83, 11.865], [2.372, 8.276, 11.351], [5.2, 7.261, 14.0]]}, "run_times": ["melt and quench of 2 cells with the learned potential PET-MAD, 64 runs (165 atoms): 3,891 to 7,274 s each on 4 vCPUs (AMD EPYC).", "r²SCAN relaxation, 127 runs (165 atoms): 132 to 909 s each on 16 vCPUs (AMD EPYC, Intel Xeon).", "HSE06 single point, 4 runs (165 atoms): 714 to 772 s each on 16 vCPUs (Intel Xeon)."]}